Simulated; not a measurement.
{"formula": "BeSe", "space_group": "F-43m", "property": "the gap's shift by zero-point motion and by warming, and its slope", "method": {"name": "the gap with temperature, starting from the crystal as relaxed in r²SCAN", "program": "VASP 6.6.1; our DFT code; the learned potential PET-OMAD; the learned potential PET-MAD", "settings": {"functional": "r2SCAN"}, "run_in": "r²SCAN", "by_quantity": ["band gap: r²SCAN's gap plus its shift to 300 K, by r²SCAN's harmonic phonons, and in part a learned potential's expansion of a structure that it relaxed and DFT didn't", "slope of the gap with temperature, zero-point shift of the gap: r²SCAN's harmonic phonons, and in part a learned potential's expansion of a structure that it relaxed and DFT didn't"], "in_general": "Second-order perturbation theory (Allen, Heine and Cardona, non-adiabatic) shifts the ground state's band edges by PBEsol's or r²SCAN's harmonic phonons, corrected for long polar waves. Thermal expansion comes from a learned potential, which relaxes the crystal itself, and its effect from the ground state's method. Anharmonicity, spin–orbit coupling and excitons are omitted. PBE's zero-point shifts mostly lie within 25% of measured ones (Miglio and others, 2020), and slopes are usually too gentle. A run that names no functional takes r²SCAN where the tool allows that for the crystal, and otherwise PBEsol. In our tests on 15 crystals, r²SCAN's zero-point shifts were 40% over measured ones at the median. PBEsol's shifts are ABINIT's or Quantum ESPRESSO 7.5's, with our own pseudopotentials. r²SCAN's are VASP's, from displaced supercells. Our scripts join the sums and work out α, the expansion, supercells' force constants and, outside ABINIT, the longest waves."}, "caution": "Some of these results are doubtful; see the notes after them.", "values": {"zero-point_shift_of_the_gap_with_r²SCAN's_phonons_in_meV": -136, "shift_of_the_gap_at_300_K_from_the_static_crystal's_with_r²SCAN's_phonons_in_meV": -182, "change_of_the_gap_with_temperature_near_300_K_with_r²SCAN's_phonons_in_meV/K": -0.287, "change_of_the_gap_with_temperature_near_300_K_at_a_fixed_lattice_with_r²SCAN's_phonons_in_meV/K": -0.328, "zero-point_shift_of_the_gap_at_a_fixed_lattice_with_r²SCAN's_phonons_in_meV": -155, "shift_of_the_gap_at_300_K_at_a_fixed_lattice_with_r²SCAN's_phonons_in_meV": -208, "band_gap_at_300_K_with_r²SCAN's_phonons_in_eV": 2.94, "Fröhlich_coupling_α_of_the_more_strongly_coupled_carrier_with_r²SCAN's_phonons": 0.5}, "structure": {"cell": {"a": 5.163}, "sites": [["Be", "4a", 0, 0, 0], ["Se", "4c", 0.25, 0.25, 0.25]], "relaxed_in": "r²SCAN", "starting_structure": "a calculated one from the Materials Project"}, "notes_on_the_results": {"notes": ["The gap with temperature, by the non-adiabatic theory of Allen, Heine and Cardona in VASP, with r²SCAN's electrons and harmonic phonons in the ground state's own cell. Between the ground state's band edges this calculation has a gap of 3.12 eV.", "At a fixed lattice, zero-point motion moves the valence edge (at Γ) by +77 meV and the conduction edge (at X) by −78, and so the gap by −155. At 300 K these are +109, −99 and −208 meV.", "For comparison, the long-range field of polar phonons alone would bind a hole by 36 meV (α = 0.51, with ⟨√m⟩² = 0.64 electron masses), and an electron by 28 meV (α = 0.39, with ⟨√m⟩² = 0.37 electron masses). That is Fröhlich's αħω, with ε∞ = 5.6, ε₀ = 7.5 and a mean polar phonon of 71 meV. The Born charges and ε∞ are by perturbation theory in our DFT code, with r²SCAN.", "The phonons' mean energy is 40 meV. The atoms' root mean square displacements along one axis at 0 and 300 K are, in pm: Be 6.7 and 9.2; Se 3.9 and 7.6.", "The thermal expansion is by the quasi-harmonic approximation to first order, in the learned potential PET-OMAD, on a structure that the potential relaxed and DFT didn't. Put on the ground state's own cell, it changes the volume by +0.94% at 0 K and +1.26% at 300 K. In r²SCAN that moves the gap by +19 and +26 meV, with a slope of +0.042 meV/K near 300 K. A second learned potential, PET-MAD, gives its own expansion, likewise of a structure that it relaxed, by which the gap in r²SCAN moves by +19 and +26 meV, with a slope of +0.042 meV/K. Such potentials' expansions are typically 10 to 20% off measurement.", "In all, the gap lies −136 meV from the static crystal's at 0 K, and −182 meV at 300 K. Near 300 K it changes by −0.287 meV/K: −0.328 by vibrations and +0.042 by expansion. With r²SCAN's static gap of 3.13 eV, that leaves 2.94 eV at 300 K.", "The phonons were calculated in one supercell, of 54 atoms and with one wave vector for its electrons, and interpolated to a mesh of 32×32×32, with a correction for longer polar waves. Halving that mesh moves the shifts at 0 and 300 K by 4 and 1 meV, and the slope by 0.03 meV/K. The interpolation has the atoms' dipoles but not their quadrupoles, which overstates the piezoelectric coupling to sound, and can steepen the gap's fall by a few hundredths of a meV/K."], "on_the_method": {"caveats": ["A second learned potential, PET-MAD, gives its own expansion, likewise of a structure that it relaxed, by which the gap in r²SCAN moves by +19 and +26 meV, with a slope of +0.042 meV/K. Such potentials' expansions are typically 10 to 20% off measurement."]}}, "run_times": {"this_calculation": ["Our DFT code, r²SCAN single point, 8 runs (2 atoms): from 1 s (7×7×7 k-mesh) to 2 s (10×10×10 k-mesh) on 4 vCPUs (AMD EPYC), summing to 9 s.", "Our DFT code, r²SCAN DFPT permittivity and Born charges with their ground state (2 atoms, 7×7×7 k-mesh, 8×8×8 k-mesh for the field's response in a reduced basis): 12 s on 4 vCPUs (AMD EPYC).", "The learned potential PET-OMAD, relaxation, and quasi-harmonic phonons in supercells (2-atom unit cell): 31 s on 4 vCPUs (AMD EPYC).", "Our DFT code, r²SCAN single point with band energies, 7 runs (2 atoms, bands at 29 k-points): from 1 s (7×7×7 k-mesh) to 1 s (6×6×6 k-mesh) on 4 vCPUs (AMD EPYC), summing to 7 s.", "The learned potential PET-MAD, relaxation, and quasi-harmonic phonons in supercells (2-atom unit cell): 48 s on 4 vCPUs (AMD EPYC)."]}}